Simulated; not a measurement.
{"formula": "LaYAg", "space_group": "I4mm", "property": "plasma frequency and Fermi velocity", "method": {"name": "r²SCAN", "program": "The DFT code and BoltzTraP2 26.3.1", "known_error": "In our tests on 28 metals, its plasma frequencies missed the measured ones by 13% in the median and were mostly too high, most of all in the magnets Fe and FeSn, at 1.7 and 2.6 times the measured."}, "notes": ["BoltzTraP2 interpolated the bands from 212 irreducible k-points. The sums over the Fermi surface are at 300 K, without spin–orbit coupling. The plasma frequency is Drude's, unscreened. All electrons are taken to have one mean free path λ, which isn't calculated. Correlations that make electrons heavier are left out.", "These are the figures of the magnetic order that is given, and can change much with that order.", "The remaining notes are on the crystal's structure and ground state.", "r²SCAN can give a metal moments that are too large, or that the real one lacks, and can choose the wrong order."], "structure": {"cell": {"a": 3.714, "c": 12.732}, "sites": [["La", "2a", 0, 0, 0], ["Y", "2a", 0, 0, 0.2924], ["Ag", "2a", 0, 0, 0.666]], "relaxed_in": "r²SCAN", "starting_structure": "a calculated one from the Alexandria database"}, "values": {"plasma_frequency_eV": 3.65, "rms_fermi_velocity_1e5_m_per_s": 4.3, "resistivity_times_mean_free_path_1e-16_ohm_m2": 16.8, "lowest_plasma_frequency_eV": 2.46, "highest_plasma_frequency_eV": 4.12, "resistivity_times_mean_free_path_along_best_axis_1e-16_ohm_m2": 13.4, "resistivity_times_mean_free_path_along_worst_axis_1e-16_ohm_m2": 34.4, "spin_polarisation_of_current_percent": -19}, "ground_state": {"method": "r²SCAN", "program": "dft", "energy_above_hull_meV_per_atom": 40, "magnetic_order": "ferromagnetic"}, "notes_on_the_results": {"notes": ["The plasma frequency is 4.12 eV in the ab plane and 2.46 along c, with a root mean square of 3.65.", "The resistivity times λ is 13.4 × 10⁻¹⁶ Ω m² in the ab plane and 34.4 along c, with a harmonic mean of 16.8.", "The mean plasma frequency is 2.33 eV for the majority spin and 2.81 eV for the minority spin, which add in squares. In these sums the two spins have 0.39 and 0.42 states per eV and atom, with root-mean-square velocities of 3.94 and 4.60 × 10⁵ m/s. With one relaxation time, the current's spin polarisation is 19%, in favour of the minority spin."]}, "run_times": {"this_property": ["r²SCAN single point with band energies (3 atoms, 2,700 k-points, bands at 87 k-points, spin-polarised): 91 s on 4 vCPUs (Intel Xeon).", "r²SCAN single point with band energies, 2 runs (3 atoms, 2,700 k-points, spin-polarised): 12 s (bands at 320 k-points) and 25 s (bands at 212 k-points) on 16 vCPUs.", "BoltzTraP2, band interpolation and Boltzmann transport, 2 runs (3 atoms, 5 bands): 5 s (87 irreducible k-points) and 6 s (212 irreducible k-points) on 4 vCPUs (AMD EPYC).", "Together these used 17 vCPU-minutes."]}}